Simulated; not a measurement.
{"formula": "Ti3Ni", "space_group": "Cmcm", "property": "optical response and colour of a metal", "method": {"name": "r²SCAN", "program": "dft", "known_error": "In our tests on 21 metals, its reflectance near 633 nm missed the measured one by 4 percentage points in the median, but by 19 to 28 in copper, TiN and AuAl₂, and in an earlier test by 38 in VN."}, "notes": ["The spectrum is that of independent particles, without local fields or spin–orbit coupling. The free electrons' damping isn't calculated, but taken as 0.1 eV. The transitions between bands are smeared by 0.1 eV, and their lifetimes, which would smooth peaks and dips, are left out.", "A reflectance is a flat surface's at normal incidence, and the colour is that of its mirror reflection in daylight. They and ε are means over polarisations. The film is free-standing and has that mean ε, and the sunlight is AM1.5G. The sphere is far smaller than the wavelength, and a value for a range is a mean over photon energy. The dip is the lowest clear local minimum from 390 to 750 nm, and its place is only rough.", "The lowest plasmon is taken as the first energy at which ε₁ rises through zero with an ε₂ under 2, or under 5 if that zero is sharp. The strongest peak of energy loss can lie far higher. Over 8 eV ε₁ often grazes zero, so the plasmon can be many eV wide, and another zero could have counted. Its energy hasn't been tested against measurement."], "values": {"unscreened_plasma_energy_of_free_electrons_eV": 2.9, "least_unscreened_plasma_energy_over_polarisations_eV": 2.36, "polarisation_of_plasmon_and_onset": "along a", "lowest_plasmon_eV": 15.53, "interband_onset_eV": null, "reflectance_percent": {"450 nm": 55, "550 nm": 52, "633 nm": 56, "650 nm": 57}, "permittivity_at_633_nm": {"ε1": -1.5, "ε2": 21}, "dip_in_reflectance": {"wavelength_nm": 560, "reflectance_percent": 52}, "interband_ε2": {"0.5 eV": 78, "0.75 eV": 58, "1 eV": 45, "1.25 eV": 41, "1.5 eV": 35, "2 eV": 21, "3 eV": 20, "5 eV": 8.4}, "plasmonic_quality_−ε1/ε2_at_633_nm": 0.07, "colour_CIELAB": {"L*": 78, "a*": 2, "b*": -2, "C*": 3}, "sunlight_absorbed_by_an_opaque_piece_percent": 40, "daylight_through_a_10_nm_film_percent": 21, "width_of_hyperbolic_range_eV": 0.0, "absorption_of_a_small_sphere_in_water_um2_per_um3": {"400 to 700 nm": 12, "700 to 1350 nm": 4.0}, "mean_interband_ε2_from_800_to_2500_nm": 49}, "structure": {"cell": {"a": 6.505, "b": 9.268, "c": 4.047}, "sites": [["Ti", "4c", 0, 0.1048, 0.25], ["Ti", "8g", 0.2113, 0.384, 0.25], ["Ni", "4c", 0, 0.6736, 0.25]], "relaxed_in": "r²SCAN", "starting_structure": "a calculated one from the Open Quantum Materials Database"}, "ground_state": {"method": "r²SCAN", "program": "dft", "energy_above_hull_meV_per_atom": 69, "magnetic_order": "none"}, "notes_on_the_results": {"notes": ["The free electrons' plasma energy is 2.90 eV (3.2 along a, 3.1 along b and 2.4 along c). The plasmon is given for light polarised along a, where the crystal conducts best. That polarisation's ε₁ first rises through zero at 1.06 eV, but with an ε₂ of 40 that is too damped to count as a plasmon. The lowest zero that is sharp, or has little loss, is the plasmon at 15.53 eV.", "For light polarised along a, the ε₂ of the transitions between bands is already over 1 at 0.3 eV, the lowest energy that is looked at, so no onset is given. A clear window, in which it stays under 1 just above the plasmon, is looked for only where the plasmon lies under 5 eV.", "At 633 nm, depending on the polarisation, it reflects 58% along a, 53% along b and 56% along c, a contrast of 5 points.", "The absorption of a small sphere of it in water has no strong, clear peak between 0.5 and 5 eV, but rises to 57 μm² per μm³ by 5 eV. The sphere's plasmon needs ε₁ near −3.5 and a small ε₂.", "From 0.3 eV, the lowest energy that is looked at, to 1.06 eV, ε₁ is negative for one polarisation and positive for another, and that is the widest of several such stretches. But to count as hyperbolic it has to be larger in size than ε₂ in both, and no such range is 0.05 eV wide. Within that stretch it comes nearest at 0.48 eV, where ε is −26 + 100i along a, −2.7 + 83i along b and 26 + 79i along c.", "The remaining notes are on the crystal's structure and ground state.", "Another structure of this formula, one built by analogy with a form of Ti₃Pd, in space group Pm-3n, lies 38 meV per atom below the crystal."]}, "run_times": {"this_property": ["r²SCAN single point with independent-particle optics (8 atoms, 480 k-points, 240-point k-mesh for the optics, 134 bands, k·p interpolation between the k-points): 1.8 min on 4 vCPUs (Intel Xeon)."]}}